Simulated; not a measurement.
{"material": "amorphous SiO₂/largely crystalline HfO₂ with an oxide layer of 50% Be and 50% In", "family": "dipole layers between amorphous silica and largely crystalline hafnia", "design": {"dopant": "Be", "codopant": "In", "share": 50}, "added_cations_1e14_per_cm2": {"Be": 3.63, "In": 3.63}, "method": "Learned potentials made this structure. NEP89 quenched the two films, and PET-MAD relaxed them, and then, with every mass set to 25 u, melted the middle of the stack at 5000 K, held it at 3200 K for 4.5 ps, cooled it to 1400 K in 9 ps and then to 100 K, and relaxed it. r²SCAN at 500 eV (PAW, Γ point, dipole correction) then relaxed it for up to 12 steps, towards 0.12 eV/Å. Atoms tagged 0 stayed where the potentials put them, and those tagged 2 moved as one body. The undoped stacks' and crystalline oxides' values were calculated beforehand in the DFT code, with the same PAW files. A threshold shift is the vacuum step of a blank, which is the same stack with a layer of HfO₂, less this stack's.", "check_against_measurements": "This method missed its check: for six elements, differences between mean shifts were 0.32 V off, where 0.25 was allowed and predicting no change gives 0.44. That supports a large change's direction, and not its size. The other quantities are unchecked. No measured shift was compared for Be. No measured shift was compared for In.", "limits": "There is no silicon channel, gate metal or fixed charge, and the layer was put at the interface by hand. The potentials have no explicit long-range electrostatics. PET-MAD's energies favour large dipoles more than r²SCAN's do, so it probably exaggerates differences between layers. The slab's free faces can set its gap. The melt's height is fixed by an assumed volume for each oxide, which the added thickness mostly repeats.", "note": "This is one small glass. Its step scatters from glass to glass by 0.6 to 1.2 V, depending on the layer, so only the mean of many is a prediction. A state's shares are as the DFT code divides it among the atoms, and another division would give other shares.", "zero_of_the_shifts": "The blank only adds HfO₂ to HfO₂, which should shift nothing, yet its vacuum step lies 0.26 ± 0.05 V from that of the stack with no layer, for an unknown cause. So the zero of these shifts is unsure by about that much, and those from the blank were mostly more negative than the measured ones. This layer's mean shift is negative from the blank and positive from the stack with no layer, so the calculation doesn't show which way it moves a threshold.", "threshold_shift_of_all_cells_V": {"mean": -0.078, "standard_error": 0.077, "cells": 125, "mean_from_the_stack_with_no_layer": 0.182}, "r2SCAN": {"vacuum_step_hafnia_less_silica_eV": -2.216, "slab_gap_eV": 3.059, "highest_filled_state_shares": {"O": 0.93, "Si": 0.03, "Hf": 0.01, "In": 0.02, "Be": 0.0}, "lowest_empty_state_shares": {"O": 0.51, "Si": 0.04, "Hf": 0.03, "In": 0.41, "Be": 0.01}, "threshold_shift_V": 0.358, "largest_force_left_eV_per_angstrom": 0.116, "dopants": {"Be": {"effective_coordination_number": 3.18, "oxygen_bond_angstrom": 1.584, "share_of_its_oxygens_on_Si": 0.42, "share_of_its_oxygens_on_Hf": 0.58}, "In": {"effective_coordination_number": 4.22, "oxygen_bond_angstrom": 2.084, "share_of_its_oxygens_on_Si": 0.73, "share_of_its_oxygens_on_Hf": 0.27}}, "Si_O_Si_bridges": 40, "oxygens_on_one_Si": 16, "O_O_bonds": 0}, "structure_from_the_learned_potentials": {"cell_angstrom": [10.5, 10.5, 29.0], "elements": "O O Si O Si O O O O O Si Si O O O O O O O Si O O Si O O O O O Si O O O O Si O Si O Si O O Si O O O Si O O O Si O Si Si Si Si Si O O O O O O O O O Si Si Si Si O Si O Si Hf O O O Hf Hf O O O O O O Hf Hf O O O O O O O O O O O O O O O Hf Hf O O Hf Hf O O Hf Hf O O O Hf O O Hf Hf Hf O Hf O O O O O Hf O O Hf Hf O Hf O O O O Hf Hf O O Hf Hf In O In O O Be In O O Be Be O O In O Be O O", "tags": "000100110111100000111011001101010000010101100100101111111100111110000000112212212121222121111221222222112111122221221122112121122211211112121112111111111111111111", "positions_angstrom": [[3.497, 2.172, 6.551], [4.709, 10.22, 8.878], [0.591, 2.062, 8.913], [7.433, 2.551, 9.747], [2.102, 1.363, 6.561], [1.678, 7.81, 5.453], [0.244, 0.504, 12.792], [2.94, 0.998, 10.246], [9.574, 1.588, 8.569], [8.793, 0.435, 10.729], [6.743, 3.99, 10.066], [8.484, 4.791, 12.632], [5.277, 3.881, 10.775], [1.025, 2.388, 5.896], [9.637, 4.157, 6.644], [4.038, 8.484, 6.105], [7.383, 0.137, 8.52], [5.687, 0.768, 6.711], [4.832, 7.677, 10.986], [4.019, 4.615, 11.464], [0.043, 5.974, 10.359], [10.448, 8.305, 9.186], [4.455, 1.002, 9.844], [7.724, 4.714, 11.163], [1.365, 6.654, 7.834], [8.922, 6.267, 8.265], [8.363, 7.508, 10.549], [2.337, 7.938, 10.113], [2.509, 8.99, 6.211], [8.904, 9.064, 12.614], [2.26, 10.498, 5.686], [0.65, 2.355, 10.52], [4.19, 7.248, 8.482], [8.236, 1.189, 9.388], [9.948, 6.637, 5.918], [6.011, 10.142, 7.852], [7.526, 5.428, 6.224], [3.719, 7.122, 9.986], [5.747, 3.474, 6.626], [5.873, 0.084, 13.787], [4.978, 2.168, 7.166], [8.946, 6.37, 12.905], [9.854, 3.94, 12.663], [4.911, 2.234, 8.809], [9.001, 5.64, 6.773], [6.723, 7.51, 12.668], [5.216, 6.1, 6.586], [1.629, 1.094, 8.11], [2.989, 0.261, 16.05], [0.963, 3.523, 8.273], [5.166, 7.179, 12.491], [9.559, 6.97, 9.582], [5.027, 1.115, 12.813], [6.267, 3.394, 14.385], [8.242, 7.642, 12.154], [3.34, 5.581, 10.332], [5.599, 2.606, 13.136], [4.156, 1.35, 16.045], [6.573, 4.87, 8.679], [2.074, 9.091, 7.764], [5.355, 0.902, 11.214], [3.467, 0.974, 13.185], [8.398, 1.125, 13.261], [5.1, 4.009, 15.3], [9.187, 0.139, 12.246], [6.244, 4.941, 7.072], [4.938, 7.596, 7.114], [1.471, 7.997, 8.759], [6.199, 8.6, 7.386], [1.042, 6.544, 6.235], [1.518, 5.007, 5.951], [0.704, 3.779, 6.671], [6.285, 9.647, 19.385], [6.303, 3.096, 17.497], [6.332, 6.53, 21.732], [9.832, 4.007, 21.542], [6.235, 4.051, 19.35], [8.082, 5.414, 22.024], [8.078, 9.293, 23.477], [8.118, 10.369, 19.981], [6.332, 4.005, 21.54], [8.119, 5.23, 19.897], [2.832, 6.529, 21.733], [8.317, 0.111, 15.474], [4.581, 5.415, 22.024], [1.08, 0.167, 22.009], [8.085, 6.854, 23.544], [1.453, 0.774, 15.708], [9.831, 1.286, 21.724], [9.587, 4.815, 17.724], [4.538, 0.044, 19.913], [7.095, 2.21, 15.213], [4.625, 5.312, 19.941], [4.579, 9.294, 23.481], [4.582, 6.854, 23.547], [1.105, 5.172, 19.809], [6.329, 9.258, 21.528], [4.58, 4.04, 23.493], [9.832, 6.532, 21.722], [4.579, 1.599, 23.538], [9.832, 9.26, 21.526], [6.332, 8.004, 23.114], [4.347, 6.461, 18.104], [6.777, 0.125, 17.668], [2.832, 9.255, 21.527], [0.874, 1.107, 17.86], [9.724, 3.814, 19.415], [0.748, 2.501, 19.414], [3.964, 6.821, 16.299], [1.08, 5.415, 22.022], [9.832, 8.002, 23.109], [1.082, 4.041, 23.494], [1.081, 1.598, 23.54], [3.263, 4.725, 17.757], [2.832, 8.004, 23.115], [2.83, 1.281, 21.722], [10.16, 7.275, 18.924], [4.342, 3.089, 16.925], [9.831, 2.748, 23.122], [6.331, 2.747, 23.12], [6.135, 8.696, 15.564], [7.798, 1.795, 17.158], [8.08, 4.04, 23.496], [0.836, 7.375, 14.805], [2.83, 4.005, 21.539], [9.835, 2.066, 16.698], [9.855, 10.135, 17.693], [4.58, 0.165, 22.008], [1.076, 6.853, 23.544], [6.331, 1.282, 21.726], [7.688, 9.044, 16.492], [2.652, 3.646, 19.351], [8.081, 1.598, 23.542], [9.683, 9.19, 19.38], [1.067, 10.199, 19.728], [4.846, 8.302, 18.859], [7.746, 8.286, 18.514], [1.08, 9.293, 23.48], [8.384, 6.307, 18.077], [8.081, 0.168, 22.009], [2.409, 7.376, 18.873], [8.828, 7.298, 16.195], [2.995, 9.257, 19.346], [2.831, 2.747, 23.118], [10.078, 1.12, 14.793], [4.637, 5.624, 12.612], [2.79, 7.603, 14.927], [2.587, 10.223, 17.599], [4.54, 2.883, 19.191], [5.075, 9.265, 14.554], [1.977, 1.425, 11.923], [7.408, 4.404, 13.797], [2.451, 2.401, 17.698], [10.016, 7.158, 15.289], [7.272, 0.788, 14.345], [6.37, 5.722, 18.024], [3.548, 9.531, 15.221], [0.783, 4.364, 11.214], [4.383, 8.049, 13.579], [1.076, 6.592, 19.111], [2.704, 3.734, 11.922], [8.146, 2.644, 19.061]]}, "structure_after_r2SCAN": {"cell_angstrom": [10.5, 10.5, 29.0], "elements": "O O Si O Si O O O O O Si Si O O O O O O O Si O O Si O O O O O Si O O O O Si O Si O Si O O Si O O O Si O O O Si O Si Si Si Si Si O O O O O O O O O Si Si Si Si O Si O Si Hf O O O Hf Hf O O O O O O Hf Hf O O O O O O O O O O O O O O O Hf Hf O O Hf Hf O O Hf Hf O O O Hf O O Hf Hf Hf O Hf O O O O O Hf O O Hf Hf O Hf O O O O Hf Hf O O Hf Hf In O In O O Be In O O Be Be O O In O Be O O", "tags": "000100110111100000111011001101010000010101100100101111111100111110000000112212212121222121111221222222112111122221221122112121122211211112121112111111111111111111", "positions_angstrom": [[3.497, 2.172, 6.551], [4.709, 10.22, 8.878], [0.591, 2.062, 8.913], [7.432, 2.55, 9.749], [2.102, 1.363, 6.561], [1.678, 7.81, 5.453], [0.255, 0.525, 12.78], [2.946, 0.999, 10.257], [9.574, 1.588, 8.569], [8.788, 0.433, 10.725], [6.741, 3.989, 10.065], [8.493, 4.799, 12.616], [5.277, 3.888, 10.778], [1.025, 2.388, 5.896], [9.637, 4.157, 6.644], [4.038, 8.484, 6.105], [7.383, 0.137, 8.52], [5.687, 0.768, 6.711], [4.836, 7.692, 10.982], [4.027, 4.635, 11.47], [0.05, 5.984, 10.357], [10.448, 8.305, 9.186], [4.459, 1.003, 9.843], [7.726, 4.717, 11.156], [1.365, 6.654, 7.834], [8.922, 6.267, 8.265], [8.364, 7.517, 10.535], [2.337, 7.944, 10.114], [2.509, 8.99, 6.211], [8.926, 9.072, 12.608], [2.26, 10.498, 5.686], [0.66, 2.36, 10.519], [4.19, 7.248, 8.482], [8.236, 1.189, 9.388], [9.948, 6.637, 5.918], [6.011, 10.142, 7.852], [7.526, 5.428, 6.224], [3.721, 7.135, 9.985], [5.747, 3.474, 6.626], [5.894, 0.113, 13.792], [4.978, 2.168, 7.166], [8.957, 6.374, 12.875], [9.861, 3.939, 12.656], [4.911, 2.234, 8.809], [9.001, 5.64, 6.773], [6.742, 7.538, 12.657], [5.216, 6.1, 6.586], [1.629, 1.094, 8.11], [2.987, 0.297, 16.043], [0.963, 3.523, 8.273], [5.187, 7.204, 12.484], [9.561, 6.972, 9.575], [5.044, 1.134, 12.809], [6.276, 3.422, 14.371], [8.261, 7.652, 12.139], [3.345, 5.596, 10.339], [5.619, 2.626, 13.125], [4.167, 1.374, 16.062], [6.573, 4.87, 8.679], [2.074, 9.091, 7.764], [5.364, 0.907, 11.212], [3.488, 1.001, 13.194], [8.408, 1.143, 13.248], [5.11, 4.032, 15.29], [9.2, 0.149, 12.239], [6.244, 4.941, 7.072], [4.938, 7.596, 7.114], [1.471, 7.997, 8.759], [6.199, 8.6, 7.386], [1.042, 6.544, 6.235], [1.518, 5.007, 5.951], [0.704, 3.779, 6.671], [6.27, 9.703, 19.372], [6.31, 3.151, 17.504], [6.318, 6.56, 21.732], [9.818, 4.037, 21.542], [6.227, 4.103, 19.346], [8.068, 5.444, 22.024], [8.063, 9.324, 23.478], [8.104, 10.41, 19.987], [6.318, 4.035, 21.541], [8.112, 5.276, 19.903], [2.817, 6.559, 21.734], [8.345, 0.165, 15.472], [4.567, 5.445, 22.024], [1.066, 0.197, 22.01], [8.07, 6.885, 23.544], [1.454, 0.828, 15.701], [9.816, 1.316, 21.724], [9.567, 4.87, 17.725], [4.524, 0.084, 19.918], [7.098, 2.241, 15.208], [4.597, 5.343, 19.94], [4.565, 9.324, 23.482], [4.567, 6.884, 23.548], [1.097, 5.226, 19.805], [6.314, 9.288, 21.529], [4.565, 4.071, 23.494], [9.817, 6.562, 21.722], [4.565, 1.629, 23.539], [9.818, 9.291, 21.527], [6.318, 8.034, 23.115], [4.338, 6.518, 18.1], [6.792, 0.19, 17.672], [2.817, 9.285, 21.528], [0.871, 1.172, 17.846], [9.718, 3.866, 19.416], [0.74, 2.555, 19.408], [3.971, 6.876, 16.3], [1.066, 5.445, 22.023], [9.818, 8.032, 23.11], [1.068, 4.071, 23.495], [1.066, 1.628, 23.541], [3.279, 4.767, 17.741], [2.817, 8.034, 23.115], [2.816, 1.312, 21.723], [10.15, 7.325, 18.943], [4.345, 3.127, 16.914], [9.817, 2.778, 23.122], [6.317, 2.777, 23.121], [6.157, 8.753, 15.582], [7.807, 1.858, 17.152], [8.066, 4.07, 23.497], [0.874, 7.33, 14.846], [2.815, 4.035, 21.539], [9.848, 2.136, 16.688], [9.831, 10.204, 17.705], [4.565, 0.196, 22.009], [1.062, 6.884, 23.545], [6.316, 1.312, 21.726], [7.713, 9.114, 16.498], [2.658, 3.703, 19.339], [8.066, 1.629, 23.543], [9.671, 9.244, 19.386], [1.056, 10.247, 19.735], [4.826, 8.374, 18.823], [7.737, 8.338, 18.527], [1.066, 9.323, 23.481], [8.372, 6.365, 18.079], [8.067, 0.198, 22.009], [2.401, 7.42, 18.891], [8.842, 7.353, 16.226], [2.981, 9.307, 19.342], [2.817, 2.778, 23.119], [10.087, 1.223, 14.761], [4.648, 5.653, 12.61], [2.824, 7.63, 14.884], [2.572, 10.275, 17.594], [4.538, 2.922, 19.187], [5.101, 9.305, 14.558], [2.0, 1.46, 11.933], [7.421, 4.429, 13.793], [2.452, 2.455, 17.696], [10.065, 7.171, 15.372], [7.29, 0.817, 14.341], [6.358, 5.773, 18.044], [3.55, 9.56, 15.225], [0.788, 4.366, 11.193], [4.418, 8.093, 13.572], [1.063, 6.643, 19.107], [2.712, 3.755, 11.937], [8.16, 2.683, 19.059]]}, "run_times": ["melt and quench of 2 cells with the learned potential PET-MAD, 64 runs (162 atoms): 2,107 to 5,176 s each on 4 vCPUs (AMD EPYC, Intel Xeon).", "r²SCAN relaxation, 128 runs (162 atoms): 114 to 849 s each on 16 vCPUs (AMD EPYC, Intel Xeon).", "HSE06 single point, 4 runs (162 atoms): 663 to 802 s each on 16 vCPUs (Intel Xeon)."]}